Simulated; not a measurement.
{"formula": "Mn5Al", "space_group": "Cmmm", "property": "relaxed structure and formation energy", "method": {"name": "r²SCAN", "program": "dft", "known_error": "On magnetic metals in our tests, it missed measured formation enthalpies by 0.08 eV per atom and volumes by 2% on average. Its competing phases and elements may have used any of our builds. Put on one zero, their energies agreed within 0.13 meV per atom in nine of ten, but about one magnetic run in fifty ended in another state."}, "notes": ["A learned potential took the relaxation's first steps, and DFT finished it. No distortion of lower symmetry was looked for, except any that an order of spins or orbitals brings, so the crystal may be unstable against one.", "The hull is built from a list of measured and predicted phases of these elements, in the same method. Most of those were relaxed by a learned potential and then loosely by DFT, which in a few left the potential's cell as it was.", "In our tests the cohesive energies of 22 transition metals missed by 0.4 eV per atom on average, and a compound carries its elements' errors in proportion.", "The states at the Fermi level are averaged over about 0.1 eV.", "A label such as Mn1 counts that element's sites, in the structure's order.", "The formation energy is relative to antiferromagnetic δ-Mn (lower in r²SCAN than its usual form) and fcc Al.", "Our list of phases has no other structure of this formula, so none was compared.", "A non-collinear magnetic order, of which none was calculated, may be lower.", "r²SCAN can give a metal moments that are too large, or that the real one lacks, and can choose the wrong order.", "r²SCAN's large moments on Mn made several metals' volumes over 5% too large in our tests."], "caution": "Some of these results are doubtful; see the notes after them.", "values": {"formation_energy_eV_per_atom": -0.1, "energy_above_hull_meV_per_atom": 24, "cohesive_energy_eV_per_atom": 3.39, "band_gap_eV": 0.0, "states_at_fermi_level_per_eV_per_atom": 0.63, "unenhanced_sommerfeld_coefficient_mJ_per_K2_per_mol_of_atoms": 1.5, "density_g_per_cm3": 6.05, "volume_Å3_per_atom": 13.8, "magnetic_order": "ferrimagnetic", "kind_of_order_is_decided_in_this_method": false, "net_moment_μB_per_formula_unit": 1.97, "dimensions_of_bonding": 3, "is_polar": false, "nearest_neighbours_Å": {"Mn–Mn": 2.63, "Mn–Al": 2.67}, "neighbours": {"Mn1": "8 Mn (4 at 2.67 and 4 at 2.69 Å) and 4 Al at 2.74 Å [cuboctahedron]", "Mn2": "10 Mn at 2.66 to 2.74 Å and 2 Al at 2.67 Å [cuboctahedron]", "Mn3": "10 Mn at 2.63 to 2.74 Å and 2 Al at 2.69 Å [cuboctahedron]", "Al": "12 Mn (4 at 2.67, 4 at 2.69 and 4 at 2.74 Å) [cuboctahedron]"}, "shortest_distances_of_other_pairs_Å": {"Al–Al": 3.87}, "lowest_mixture_of_other_formulas": [{"formula": "Mn3Al", "space_group": "I4/mmm", "share_of_atoms": 0.667, "formation_energy_eV_per_atom": -0.186, "structure_is_from": "our own calculations"}, {"formula": "Mn", "share_of_atoms": 0.333}], "energy_above_that_mixture_meV_per_atom": 24}, "structure": {"cell": {"a": 3.87, "b": 11.063, "c": 3.867}, "sites": [["Mn", "2a", 0, 0, 0], ["Mn", "4i", 0, 0.334, 0], ["Mn", "4j", 0, 0.1692, 0.5], ["Al", "2c", 0.5, 0, 0.5]], "relaxed_in": "r²SCAN", "before_relaxation": {"source": "a calculated one from the Alexandria database", "space_group": "Cmmm", "cell": {"a": 3.924, "b": 8.99, "c": 3.925}, "sites": [["Mn", "2a", 0, 0, 0], ["Mn", "4i", 0, 0.3228, 0], ["Mn", "4j", 0, 0.1777, 0.5], ["Al", "2c", 0.5, 0, 0.5]]}}, "notes_on_the_results": {"notes": ["The crystal's relaxation moved far from the starting structure.", "The magnetic order is undecided, since most of the net moment is that of Mn spins, alone or in chains or layers, on which the other spins' couplings largely cancel, and no order was obtained that differs only in that these alternate.", "In its magnetic order, a distortion shifts atoms by up to 0.08 Å, which is averaged out in the structure that is given."]}, "run_times": {"relaxation_and_ground_state": ["The learned potential PET-OMat, first guess at the structure, which DFT may not use (6 atoms): 8 s on 4 vCPUs (Intel Xeon).", "r²SCAN single point, 4 runs (6 atoms, spin-polarised): from 67 s (540 k-points, light settings) to 4.5 min (600 k-points, light settings) on 4 vCPUs (Intel Xeon), summing to 8.9 min.", "r²SCAN relaxation, 6 runs (spin-polarised): from 16 s (6 atoms, 480 k-points, 4 steps) to 66 s (6 atoms, 480 k-points, 6 steps) on 4 vCPUs, summing to 4.2 min.", "r²SCAN relaxation (12 atoms, 245 k-points, spin-polarised, 7 steps): 41 s on 16 vCPUs (Intel Xeon).", "r²SCAN single point, 39 runs (spin-polarised): from 7 s (12 atoms, 270 k-points, light settings) to 77 s (6 atoms, 600 k-points, light settings) on 4 vCPUs, summing to 13 min.", "r²SCAN single point, 10 runs (12 atoms, spin-polarised, light settings): from 6 s (300 k-points) to 14 s (288 k-points) on 16 vCPUs (AMD EPYC), summing to 93 s.", "r²SCAN single point with band energies (6 atoms, 1,080 k-points, bands at 375 k-points, spin-polarised): 98 s on 4 vCPUs (Intel Xeon Platinum 8259CL).", "Together these used 2.4 vCPU-hours."]}}